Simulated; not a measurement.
{"material": "Cmmm Nb₅B₆(010) on P4/mbm Mo₃B₂(100)", "family": "joints between two conductors", "design": {"substrate": "Mo3B2", "film": "Nb5B6", "fit": 1}, "method": "One abrupt interface between two stoichiometric slabs in vacuum, at 0 K, with the film strained to the substrate. Indices are on the axes of each space group's standard setting. Each crystal was relaxed beforehand in r²SCAN+rVV10 in VASP. The learned potential PET-MAD ranked its faces and endings, and with D3 chose the arrangement, and but for magnetic metals and some other magnets set the film's thinning and inner displacements and each slab's far face, which DFT holds as they are. r²SCAN+rVV10 in our DFT code (PAW, 480 eV, dipole correction) relaxed up to 6 Å on each side of the interface, and the same atoms of each slab alone, for up to three pairs of endings. The values are those of the pair with the highest work of separation less the cost of its two cuts, which is the potential's less what the bare slabs gain in DFT.", "check_against_measurements": {"summary": "The works were compared with published values for 30 pairs. The 6 pairs of solid elements, whose values rest on estimated surface energies, were 0.27 J/m² off (root mean square), but the 24 of a metal on a carbide, nitride or boride, mostly measured as liquid drops and then raised by 28% (the median by which the solid metals' calculated surface energies exceed their liquids' measured surface tensions), were 1.3 J/m² too high on average, and their differences hardly beat predicting none (1.15 against 1.26 J/m²). The work functions of 41 faces, nearly all of elements, were 0.31 eV off, and 0.11 eV too low on average. Works between other compounds, and the distance, are unchecked. About a fifth of the library was added after this comparison: most of its magnets, ordered alloys and semimetals, every crystal of over 24 atoms, and those with Pr, Nd or a noble gas.", "properties": {"work of separation": {"bar": "missed, with an error in a change of 1.18 J/m², against a bar of 0.45 and 1.44 for predicting no change", "least_change_taken_as_resolved": "1.45 J/m²"}, "contact potential": {"bar": "missed, with an error in a change of 0.41 eV, against a bar of 0.30 and 0.82 for predicting no change", "least_change_taken_as_resolved": "0.45 eV"}}}, "warnings": ["Nothing tests how far the two crystals would react in time, or whether this interface could be grown. Other faces, endings or oxygen contents can give very different values."], "substrate": {"formula": "Mo3B2", "space_group": "P4/mbm", "lattice_lengths_A": [6.01, 6.01, 3.142], "face": "(100)", "cells_in_the_ending": 1, "outer_planes_before_relaxing": "Mo, B at 0.7 Å, Mo at 1.0 Å, Mo at 2.0 Å", "on_the_relaxed_bare_face": "each element's outermost atom lies at a depth of 0.0 Å for Mo and 0.7 Å for B", "bare_work_function_eV": 3.83}, "film": {"formula": "Nb5B6", "space_group": "Cmmm", "lattice_lengths_A": [3.152, 22.757, 3.299], "face": "(010)", "cells_in_the_ending": 1, "outer_planes_before_relaxing": "Nb, B at 0.7 Å, B at 1.7 Å, Nb at 2.6 Å", "on_the_relaxed_bare_face": "each element's outermost atom lies at a depth of 0.0 Å for Nb and 0.8 Å for B", "note": "The lattice lengths are the unstrained crystal's, and the bare levels the strained film's.", "bare_work_function_eV": 4.56}, "fit": "2 cells of Nb₅B₆(010) on 1 of Mo₃B₂(100), with [001] along [001], in 18.9 Å² and 64 atoms; the film is strained by −4.7% and −4.8% in the plane and +2.6% along its normal", "values": {"work_of_separation_J_per_m2": 5.8, "shortest_distance_across_A": 2.48, "contact_potential_eV": 0.73}, "standard_errors": {"work_of_separation_J_per_m2": 0.18, "contact_potential_eV": 0.41, "shortest_distance_across_A": 0.1}, "definitions": {"work_of_separation_J_per_m2": "The energy to part the interface into two relaxed slabs, with the film still strained.", "shortest_distance_across_A": "The shortest distance between an atom of the substrate and one of the film.", "contact_potential_eV": "The film's work function less the substrate's, on the bare faces that join.", "standard_errors": "Rough allowances for tied endings, a field in a slab, charge in r²SCAN's bands or a semimetal's gap on the k-mesh. They aren't statistical, and leave out the method's own error."}, "search": ["the learned potential PET-MAD, with D3's dispersion, relaxed 48 placings of 6 pairs of endings, and has a work of separation of 6.25 J/m² for this one", "Mo₃B₂ ends, before relaxing and in one cell of its face, in Mo, B at 0.7 Å, Mo at 1.0 Å, Mo at 2.0 Å", "Nb₅B₆ ends, before relaxing and in one cell of its face, in Nb, B at 0.7 Å, B at 1.7 Å, Nb at 2.6 Å"], "other_endings": ["in the same DFT with Nb₅B₆ ending in Nb, B at 0.7 Å, B at 1.8 Å, Nb at 2.5 Å, which ranks 0.04 J/m² behind: contact potential +0.62 eV and work of separation 5.78 J/m², with a bare work function of 4.46 eV for Nb₅B₆ and B–Mo nearest across (its joined cell's furthest atom, of Nb, moved 0.33 Å)", "in the same DFT with Mo₃B₂ ending in Mo, B at 0.4 Å, Mo at 1.0 Å, B at 1.7 Å and Nb₅B₆ ending in Nb, B at 0.7 Å, B at 1.8 Å, Nb at 2.5 Å, which ranks 0.14 J/m² behind: contact potential −0.10 eV and work of separation 5.43 J/m², with a bare work function of 4.56 eV for Mo₃B₂, a bare work function of 4.46 eV for Nb₅B₆ and Nb–B nearest across (its joined cell's furthest atom, of B, moved 0.22 Å)", "another pair of endings ties with the first, in this ranking or in the potential's alone, so its values could have come first"], "bonding": "shortest distance across 2.48 Å (B–Mo, the film's atom first); contacts within 1.17 times their covalent radii and 0.7 Å of both atoms' shortest: B–Mo 5.3 per nm² at 2.48 Å, Nb–B 10.6 per nm² at 2.53 Å, Nb–Mo 31.8 per nm² at 2.65–3.15 Å", "structure": {"cell_A": [[3.142, 0.0, 0.0], [0.0, 6.01, 0.0], [0.0, 0.0, 48.0]], "symbols": "B Mo Mo B Mo B Mo Mo B Mo B Mo Mo B Mo B Mo Mo B Mo Nb B B Nb Nb B B Nb B B Nb Nb B B Nb Nb B B Nb B B Nb Nb B B Nb Nb B B Nb B B Nb Nb B B Nb Nb B B Nb B B Nb", "substrate_atoms": 20, "positions_from_the_learned_potential_A": [[0.0, 2.41, 6.92], [1.57, 3.98, 7.23], [1.57, 1.04, 7.92], [0.0, 5.34, 8.34], [3.14, 3.03, 9.08], [0.0, 0.7, 9.64], [1.57, 5.01, 10.11], [1.57, 1.95, 11.02], [0.0, 3.69, 11.37], [0.0, 0.0, 12.04], [0.0, 2.33, 12.72], [1.57, 4.04, 13.08], [1.57, 1.03, 14.0], [0.0, 5.34, 14.36], [3.14, 3.01, 15.04], [0.0, 0.7, 15.72], [1.57, 4.97, 16.09], [1.57, 1.99, 16.96], [3.14, 3.68, 17.38], [0.0, 5.96, 17.97], [0.0, 2.65, 41.08], [1.57, 4.15, 40.25], [1.57, 5.65, 39.31], [0.0, 4.15, 38.48], [1.57, 2.65, 36.61], [0.0, 4.15, 35.84], [0.0, 2.65, 34.88], [1.57, 4.15, 33.95], [0.0, 5.65, 33.01], [3.14, 4.15, 32.06], [1.57, 2.65, 31.28], [3.14, 4.15, 29.42], [1.57, 2.65, 28.61], [1.57, 4.15, 27.61], [3.14, 2.65, 26.8], [1.57, 4.15, 24.94], [0.0, 2.65, 24.17], [3.14, 4.16, 23.22], [1.57, 2.66, 22.31], [0.0, 4.15, 21.31], [0.0, 5.63, 20.39], [1.57, 4.06, 19.36], [0.0, 5.65, 41.08], [1.57, 1.14, 40.25], [1.57, 2.65, 39.31], [0.0, 1.14, 38.48], [1.57, 5.65, 36.61], [0.0, 1.14, 35.84], [0.0, 5.65, 34.88], [1.57, 1.15, 33.95], [0.0, 2.65, 33.01], [3.14, 1.14, 32.06], [1.57, 5.65, 31.28], [3.14, 1.14, 29.42], [1.57, 5.65, 28.61], [1.57, 1.14, 27.61], [3.14, 5.65, 26.8], [1.57, 1.14, 24.94], [0.0, 5.65, 24.16], [3.14, 1.14, 23.22], [1.57, 5.64, 22.27], [0.0, 1.14, 21.41], [0.0, 2.66, 20.53], [1.57, 1.19, 19.72]], "relaxed_positions_A": [[0.0, 2.41, 6.92], [1.57, 3.98, 7.23], [1.57, 1.04, 7.92], [0.0, 5.34, 8.34], [3.14, 3.03, 9.08], [0.0, 0.7, 9.64], [1.57, 5.01, 10.11], [1.57, 1.95, 11.02], [0.0, 3.69, 11.37], [0.0, 0.0, 12.04], [0.0, 2.33, 12.72], [1.57, 4.04, 13.09], [1.57, 1.04, 14.0], [0.0, 5.35, 14.36], [3.14, 3.02, 15.06], [0.0, 0.7, 15.72], [1.57, 4.96, 16.11], [1.57, 1.99, 16.95], [3.14, 3.68, 17.39], [0.0, 5.97, 17.98], [0.0, 2.65, 41.14], [1.57, 4.15, 40.32], [1.57, 5.66, 39.37], [0.0, 4.16, 38.54], [1.57, 2.65, 36.68], [0.0, 4.16, 35.9], [0.0, 2.65, 34.95], [1.57, 4.16, 34.01], [0.0, 5.66, 33.08], [3.14, 4.16, 32.13], [1.57, 2.65, 31.34], [3.14, 4.16, 29.48], [1.57, 2.65, 28.68], [1.57, 4.16, 27.67], [3.14, 2.65, 26.87], [1.57, 4.16, 25.01], [0.0, 2.66, 24.23], [3.14, 4.16, 23.26], [1.57, 2.67, 22.35], [0.0, 4.16, 21.34], [0.0, 5.63, 20.44], [1.57, 4.04, 19.34], [0.0, 5.66, 41.14], [1.57, 1.15, 40.32], [1.57, 2.65, 39.37], [0.0, 1.15, 38.54], [1.57, 5.66, 36.68], [0.0, 1.15, 35.9], [0.0, 5.66, 34.95], [1.57, 1.15, 34.01], [0.0, 2.65, 33.08], [3.14, 1.15, 32.13], [1.57, 5.66, 31.34], [3.14, 1.15, 29.48], [1.57, 5.66, 28.68], [1.57, 1.15, 27.67], [3.14, 5.66, 26.87], [1.57, 1.15, 25.01], [0.0, 5.66, 24.22], [3.14, 1.15, 23.26], [1.57, 5.65, 22.32], [0.0, 1.15, 21.44], [0.0, 2.67, 20.54], [1.57, 1.18, 19.74]], "largest_force_eV_per_A": 0.015}, "run_times": ["structure search with the learned potential PET-MAD and D3 (64 atoms): 117 s on 16 vCPUs (Intel Xeon).", "r²SCAN+rVV10 relaxation of a slab in our DFT code, 5 runs (20 to 64 atoms): 43 to 183 s each on 16 vCPUs (AMD EPYC).", "r²SCAN+rVV10 single point of a slab in our DFT code, 5 runs (20 to 64 atoms): 18 to 113 s each on 16 vCPUs (AMD EPYC, Intel Xeon).", "r²SCAN+rVV10 relaxation of a slab in our DFT code, 2 runs (44 atoms): 220 to 346 s each on 16 vCPUs (AMD EPYC).", "r²SCAN+rVV10 single point of a slab in our DFT code, 2 runs (44 atoms): 85 to 245 s each on 16 vCPUs (AMD EPYC, Intel Xeon)."]}